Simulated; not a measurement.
{"formula": "Cs2CdVBr6", "space_group": "Fm-3m", "property": "magnetic ordering temperature, exchange couplings and magnons", "method": {"name": "r²SCAN+U+rVV10 (U = 1 eV on V) fit to collinear orders' energies, with a classical Monte Carlo", "program": "The DFT code and UppASD 6.0.2", "known_error": "On oxides and fluorides with a U it was mostly too low, and came within a quarter of the measured ordering temperature for 7 of 9 in our first test but only 1 of 11 in a second, where it gave 0.1 to 2 times the measured one, and it was far too high for a ferromagnetic iodide."}, "notes": ["The couplings are from the energies of collinear orders, with the relaxed crystal held. 8 runs were made, in cells of up to 40 atoms. The k-meshes have 9 to 27 points.", "The Curie–Weiss temperature is much rougher than an ordering temperature, and can have the wrong sign where couplings compete.", "A coupling's neighbours are the number of such pairs that an atom of its first site has, on average.", "With the same couplings, quantum spins S would have mean-field and Curie–Weiss temperatures (S + 1)/S times as large as these classical ones.", "With a U the couplings and magnons may still be too strong. Classical spins order too low, which can hide that in the temperature.", "The remaining notes are on the crystal's structure and ground state.", "In our tests on five chlorides and bromides, the gap in r²SCAN with a U was up to 1.5 eV too narrow.", "r²SCAN+U+rVV10 can choose the wrong magnetic order, or give one to a crystal that really has none."], "caution": "Some of these results are doubtful; see the notes after them.", "values": {"neel_temperature_K": null, "mean_field_temperature_K": 3.0, "curie_weiss_temperature_K": -9.0, "model_keeps_the_order": true, "magnon_bandwidth_meV": 1.0, "fastest_magnon_speed_km_per_s": 0.85, "mean_spins_with_what_they_induce_μB": {"V": 3.0}, "chief_couplings": [{"pair": "V–V", "distance_Å": 7.65, "neighbours": 12, "spins": "67% opposed", "J_meV": -0.19}]}, "structure": {"cell": {"a": 10.813}, "sites": [["Cs", "8c", 0.25, 0.25, 0.25], ["Cd", "4a", 0, 0, 0], ["V", "4b", 0.5, 0.5, 0.5], ["Br", "24e", 0.2543, 0, 0]], "relaxed_in": "r²SCAN+U+rVV10 (U = 1 eV on V)", "starting_structure": "a calculated one from the Alexandria database"}, "ground_state": {"method": "r²SCAN+U+rVV10", "program": "dft", "energy_above_hull_meV_per_atom": 46, "magnetic_order": "antiferromagnetic"}, "notes_on_the_results": {"notes": ["They are fitted to E = −Σ J e·e over pairs of unit vectors, so a positive J favours parallel spins. There is 1 coupling, out to 7.6 Å, which takes in those of longer bonds. The fit misses the energies by 0.00 meV per spin, where those energies span 1.6 meV per spin.", "All of one atom's couplings add up to: V +0.78 meV. In such a sum each counts as positive where it favours this order. In the model, parallel spins lie 1.6 meV per spin above this order, with the structure held.", "In the model this order is stable against every small turn, so no spiral, canting or other order lies lower.", "In a classical Monte Carlo (UppASD) it orders at 0.99 K, against 3.0 K in mean field. In two directions or three the order has next to no stiffness against a slow twist, since its couplings are weak there, or cancel. The Monte Carlo's figure then rests on what little holds the order together, and on the shape of the sample that was simulated, so it isn't given as a value. Whether and where the real crystal orders would also depend on quantum fluctuations and on the anisotropy, which is left out.", "The magnons are from linear spin-wave theory without anisotropy. The long waves' speed in the slowest direction couldn't be settled.", "The remaining notes are on the crystal's structure and ground state.", "The spins lie 7.6 Å or more apart and hardly couple, so they would be paramagnetic at all but the lowest temperatures."]}, "run_times": {"this_property": ["r²SCAN+U+rVV10 single point, 4 runs (20 atoms, spin-polarised): from 21 s (25 k-points) to 24 s (3×3×3 k-mesh) on 4 vCPUs (Intel Xeon), summing to 91 s.", "r²SCAN+U+rVV10 single point, 4 runs (40 atoms, spin-polarised): from 7 s (9 k-points) to 23 s (18 k-points) on 16 vCPUs, summing to 54 s.", "UppASD, classical Heisenberg Monte Carlo temperature scan with the model's ground state and spin waves (2 spins and 12 couplings per cell, supercells of some thousands of spins): 29 s on 16 vCPUs (AMD EPYC).", "Together these used 28 vCPU-minutes."]}}